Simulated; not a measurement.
{"formula": "Cu2CrTi3S8", "space_group": "R-3m", "property": "relaxed structure and formation energy", "method": {"name": "r²SCAN", "program": "dft", "known_error": "On magnetic metals in our tests, it missed measured formation enthalpies by 0.08 eV per atom and volumes by 2% on average. Its competing phases and elements may have used one too. Put on one zero, their energies agreed within 0.13 meV per atom in nine of ten, but about one magnetic run in fifty ended in another state."}, "notes": ["A learned potential took the relaxation's first steps, and DFT finished it. No distortion of lower symmetry was looked for, except any that an order of spins or orbitals brings, so the crystal may be unstable against one.", "The hull is built from a list of measured and predicted phases of these elements, in the same method. Most of those were relaxed by a learned potential and then loosely by DFT, which in a few left the potential's cell as it was.", "In our tests the cohesive energies of 22 transition metals missed by 0.4 eV per atom on average, and a compound carries its elements' errors in proportion.", "The states at the Fermi level are averaged over about 0.1 eV.", "A label such as S1 counts that element's sites, in the structure's order.", "The formation energy is relative to fcc Cu, antiferromagnetic bcc Cr, ω-Ti (lower in r²SCAN than its usual form) and orthorhombic S₈.", "Our list of phases has no other structure of this formula, so none was compared.", "Without a U, r²SCAN can turn an insulating sulfide or selenide with moments into a metal, as r²SCAN did GaV₄S₈ in our tests, though most such metals had no gap in HSE06 either.", "r²SCAN can give a metal moments that are too large, or that the real one lacks, and can choose the wrong order."], "caution": "Some of these results are doubtful; see the notes after them.", "values": {"formation_energy_eV_per_atom": -1.253, "energy_above_hull_meV_per_atom": 2, "cohesive_energy_eV_per_atom": 4.75, "band_gap_eV": 0.0, "states_at_fermi_level_per_eV_per_atom": 0.33, "unenhanced_sommerfeld_coefficient_mJ_per_K2_per_mol_of_atoms": 0.79, "density_g_per_cm3": 3.9, "volume_Å3_per_atom": 17.63, "magnetic_order": "ferrimagnetic", "kind_of_order_is_decided_in_this_method": false, "net_moment_μB_per_formula_unit": 0.7, "dimensions_of_bonding": 3, "is_polar": false, "nearest_neighbours_Å": {"Cu–S": 2.24, "Cr–S": 2.42, "Ti–S": 2.44}, "neighbours": {"Cu": "4 S (1 at 2.24 and 3 at 2.25 Å) [CuS₄ tetrahedron]", "Cr": "6 S at 2.42 Å [CrS₆ octahedron]", "Ti": "6 S at 2.44 Å [TiS₆ octahedron, angles 86 to 94°]", "S1": "1 Cu at 2.24 Å and 3 Ti at 2.44 Å", "S2": "1 Cu at 2.25 Å, 1 Cr at 2.42 Å and 2 Ti at 2.44 Å"}, "shortest_distances_of_other_pairs_Å": {"Ti–Ti": 3.5, "Cr–Ti": 3.54}, "lowest_mixture_of_other_formulas": [{"formula": "CuTi2S4", "space_group": "Fd-3m", "share_of_atoms": 0.5, "formation_energy_eV_per_atom": -1.359, "structure_is_from": "the Materials Project"}, {"formula": "CuCrTiS4", "space_group": "Ima2", "share_of_atoms": 0.5, "formation_energy_eV_per_atom": -1.151, "structure_is_from": "the Materials Project"}], "energy_above_that_mixture_meV_per_atom": 2}, "structure": {"cell": {"a": 7.005, "c": 17.423}, "sites": [["Cu", "6c", 0, 0, 0.3742], ["Cr", "3a", 0, 0, 0], ["Ti", "9d", 0.5, 0, 0.5], ["S", "6c", 0, 0, 0.2455], ["S", "18h", 0.1587, 0.8413, 0.0843]], "relaxed_in": "r²SCAN", "before_relaxation": {"source": "a guess, made by putting other elements into another crystal's structure, and relaxing or resizing it with learned potentials", "space_group": "R-3m", "cell": {"a": 7.011, "c": 17.505}, "sites": [["Cu", "6c", 0, 0, 0.3734], ["Cr", "3a", 0, 0, 0], ["Ti", "9d", 0.5, 0, 0.5], ["S", "6c", 0, 0, 0.245], ["S", "18h", 0.1588, 0.8412, 0.0845]]}}, "notes_on_the_results": {"notes": ["Through its 4 S, Cu shares corners with 3 Cr and 9 Ti. Through its 6 S, Cr shares edges with 6 Ti, and corners with 6 Cu. Through its 6 S, Ti shares edges with 2 Cr and 4 Ti, and corners with 6 Cu.", "The relaxed crystal is itself among the listed phases, one built by analogy with a form of Cu₂MnTi₃S₈.", "The magnetic order is undecided, since the lowest states are too close to rank with confidence."]}, "run_times": {"relaxation_and_ground_state": ["The learned potential PET-OMat, first guess at the structure, which DFT may not use (14 atoms): 7 s on 4 vCPUs (AMD EPYC).", "r²SCAN single point, 6 runs: from 15 s (14 atoms, 6×6×6 k-mesh, light settings) to 23 s (28 atoms, 32 k-points, spin-polarised, light settings) on 4 vCPUs (AMD EPYC), summing to 1.8 min.", "r²SCAN single point, 9 runs (spin-polarised): from 10 s (14 atoms, 6×6×6 k-mesh, light settings) to 40 s (28 atoms, 196 k-points) on 16 vCPUs (AMD EPYC), summing to 3.0 min.", "r²SCAN relaxation (14 atoms, 196 k-points, spin-polarised, 5 steps): 17 s on 16 vCPUs (AMD EPYC).", "r²SCAN single point with band energies (28 atoms, 196 k-points, bands at 68 k-points, spin-polarised): 58 s on 16 vCPUs (AMD EPYC).", "Together these used 75 vCPU-minutes."]}}